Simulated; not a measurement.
{"formula": "CrMn2C", "space_group": "P2_1/m", "property": "Bader charges", "method": {"name": "r²SCAN, with Bader's analysis of the density", "program": "our DFT code", "known_error": "In our tests on over 100 crystals, our DFT code's and VASP's mean charges of an element differed by 0.01 e in the median, and by about 0.3 e at most, in perchlorates, where our DFT code's match a calculation with all the electrons."}, "notes": ["A Bader charge is not an oxidation state: in a salt it's usually smaller, and in an alloy it also counts how the atoms share the space.", "Our own script averages the atoms' charges, and gives any maximum of the density on a bond between two like atoms of a non-metal or metalloid to those atoms.", "Electrons between the atoms, as in an electride, count as an atom's unless the density has a maximum there.", "The remaining notes are on the crystal's structure and ground state.", "r²SCAN puts the magnetic metals Cr, Fe and Co too low in energy beside many of their compounds, so one that has been made can seem unstable, most of all where that element is among its competing phases.", "r²SCAN can give a metal moments that are too large, or that the real one lacks, and can choose the wrong order."], "structure": {"cell": {"a": 2.834, "b": 7.016, "c": 4.431, "beta": 107.44}, "sites": [["Cr", "2e", 0.0892, 0.25, 0.158], ["Mn", "4f", 0.3286, 0.065, 0.7218], ["C", "2e", 0.7225, 0.25, 0.5269]], "relaxed_in": "r²SCAN", "starting_structure": "a calculated one from the Alexandria database"}, "values": {"mean_charges_e": {"Cr": 0.68, "Mn": 0.42, "C": -1.52}, "mean_basin_volumes_Å3": {"Cr": 10.5, "Mn": 10.8, "C": 9.9}}, "ground_state": {"method": "r²SCAN", "program": "our DFT code", "energy_above_hull_meV_per_atom": 144, "magnetic_order": "antiferromagnetic"}, "notes_on_the_results": {"notes": ["The remaining notes are on the crystal's structure and ground state.", "The crystal's relaxation began in space group Cmcm with 8 atoms in the primitive cell, and didn't keep that symmetry.", "Another structure of this formula, one from our own calculations in space group Pnma, lies 37 meV per atom below the crystal."]}, "run_times": {"this_property": ["Our DFT code, r²SCAN single point with Bader charges (16 atoms, 540 k-points, spin-polarised): 90 s on 16 vCPUs (AMD EPYC)."]}}